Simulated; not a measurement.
{"formula": "LiPbSeI", "space_group": "R3m", "property": "relaxed structure and formation energy", "method": {"name": "r²SCAN+rVV10", "program": "dft"}, "notes": ["A learned potential took the relaxation's first steps, and DFT finished it. No distortion of lower symmetry was looked for, except any that an order of spins or orbitals brings, so the crystal may be unstable against one.", "The values with spin–orbit coupling rest on a further run, with no atom moved. All the others leave it out. In our tests on four compounds of Pb, formation energies lay 0.12 eV per atom below measured enthalpies on average without the coupling, and 0.03 below with it.", "The hull is built from a list of measured and predicted phases of these elements, in the same method. Most of those were relaxed by a learned potential and then loosely by DFT, which in a few left the potential's cell as it was.", "Without spin–orbit coupling, which lowers free atoms of Tl, Pb, Bi and Po, the cohesive energy is too high.", "The formation energy is relative to bcc Li, fcc Pb, trigonal Se and solid I₂.", "Our list of phases has no other structure of this formula, so none was compared.", "Without spin–orbit coupling, the gap in r²SCAN+rVV10 of a compound of Pb, Bi or Po can be far wider than the real one, as it is in PbTe and Bi₂Te₃.", "With spin–orbit coupling a gap in r²SCAN+rVV10 is usually too narrow, so it needn't be nearer the real one than the gap without."], "values": {"formation_energy_eV_per_atom": -0.973, "energy_above_hull_meV_per_atom": 44, "cohesive_energy_eV_per_atom": 3.19, "band_gap_eV": 1.87, "gap_is_direct": false, "least_direct_gap_eV": 2.21, "density_g_per_cm3": 6.16, "volume_Å3_per_atom": 28.29, "magnetic_order": "none", "formation_energy_with_spin_orbit_eV_per_atom": -0.917, "band_gap_with_spin_orbit_eV": 1.53, "least_direct_gap_with_spin_orbit_eV": 1.53, "dimensions_of_bonding": 3, "is_polar": true, "nearest_neighbours_Å": {"Li–Se": 2.88, "Pb–Se": 2.92, "Li–I": 2.98}, "neighbours": {"Li": "3 Se at 2.88 Å and 3 I at 2.98 Å [LiSe₃I₃ octahedron, angles 87 to 95°]", "Pb": "3 Se at 2.92 Å and 3 I at 3.46 Å", "Se": "3 Li at 2.88 Å and 3 Pb at 2.92 Å", "I": "3 Li at 2.98 Å and 3 Pb at 3.46 Å"}, "shortest_distances_of_other_pairs_Å": {"Li–Pb": 3.96}, "lowest_mixture_of_other_formulas": [{"formula": "LiI", "space_group": "Fm-3m", "share_of_atoms": 0.5, "formation_energy_eV_per_atom": -1.365, "structure_is_from": "the Materials Project"}, {"formula": "PbSe", "space_group": "Fm-3m", "share_of_atoms": 0.5, "formation_energy_eV_per_atom": -0.669, "structure_is_from": "the Materials Project"}], "energy_above_that_mixture_meV_per_atom": 44}, "structure": {"cell": {"a": 4.246, "c": 21.739}, "sites": [["Li", "3a", 0, 0, 0], ["Pb", "3a", 0, 0, 0.4766], ["Se", "3a", 0, 0, 0.7366], ["I", "3a", 0, 0, 0.2558]], "relaxed_in": "r²SCAN+rVV10", "before_relaxation": {"source": "a calculated one from the Alexandria database", "space_group": "R3m", "cell": {"a": 4.298, "c": 21.884}, "sites": [["Li", "3a", 0, 0, 0], ["Pb", "3a", 0, 0, 0.4766], ["Se", "3a", 0, 0, 0.7366], ["I", "3a", 0, 0, 0.2564]]}}, "notes_on_the_results": {"notes": ["Through its 3 Se and 3 I, Li shares edges with 6 Li and 6 Pb, and corners with 6 Pb. Through its 3 Se and 3 I, Pb shares edges with 6 Li and 6 Pb, and corners with 6 Li.", "The strongest bonds, judged by their lengths, form layers, but the longer bonds between those, of which the shortest is Pb–I at 3.46 Å, add up to enough for the network to count as three-dimensional. They wouldn't if all were about 0.1 Å longer, so calling it three-dimensional says little about how firmly the layers hold.", "No moments survive from a start with parallel spins.", "The band gap is indirect, from a point near k = (0.03, 0.05, 1.5) to the zone-boundary point k = (0, 0.5, 1). The least direct gap lies at the zone-boundary point k = (0, 0, 1.5). Here k is in the reciprocal axes of the conventional cell."], "on_the_method": {"known_error": "On compounds with a large volume per atom in our tests, it missed measured formation enthalpies by 0.06 eV per atom and volumes by 1.7% on average. Its competing phases and elements may have used any of our builds. Put on one zero, their energies agreed within 0.13 meV per atom in nine of ten, but about one magnetic run in fifty ended in another state."}}, "run_times": {"relaxation_and_ground_state": ["The learned potential PET-MAD, first guess at the structure, which DFT may not use (4 atoms): 12 s on 4 vCPUs (Intel Xeon).", "r²SCAN+rVV10 single point, 2 runs (4 atoms): 8 s (64 k-points) and 9 s (108 k-points, spin-polarised) on 4 vCPUs (Intel Xeon).", "r²SCAN+rVV10 relaxation, 2 runs (4 atoms): 18 s (392 k-points, 4 steps) and 20 s (108 k-points, 7 steps) on 4 vCPUs (Intel Xeon).", "r²SCAN+rVV10 single point with band energies, 4 runs (4 atoms, 108 k-points): from 7 s (bands at 15 k-points) to 19 s (bands at 68 k-points) on 4 vCPUs (Intel Xeon), summing to 47 s.", "r²SCAN+rVV10+SOC single point with band energies (4 atoms, 64 k-points, bands at 10 k-points): 11 s on 4 vCPUs (Intel Xeon).", "r²SCAN+rVV10+SOC single point with band energies (4 atoms, 64 k-points, with a search for the band edges over many further k-points): 8 s on 16 vCPUs (Intel Xeon).", "Together these used 10 vCPU-minutes."]}}